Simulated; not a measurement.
{"film": "amorphous In–Zn oxide (In:Zn = 1:5)", "defect": "an oxygen vacancy", "method": "Plane-wave PAW DFT in VASP 6.6.1, with the potentials In_d, Ga_d_GW, Zn, O and H, at 450 eV, in a periodic amorphous cell of about 72 metal atoms, made self-consistent at the one k-point (¼, ¼, ¼). Each run begins with a rough one in PBEsol, which in a charged cell gives a BRMIX warning, as it starts from neutral atoms. Every run is a single point at a structure that r²SCAN relaxed in our DFT code, in a cell that a learned potential had quenched. A defect's structure is a minimum from a search about one site. It needn't be the lowest there, nor its charge the stable one. The cell has one defect for about 100 O, and a uniform background cancels any charge. Its O are matched to the perfect film's by the least movement, which also names any vacant site, and a distance from the defect is from the nearest of that site and its H. r²SCAN and LAK are meta-GGAs, and HSE06 is a screened hybrid. A quadrupole coupling, as NMR sees it, is C_Q = eQV_zz/h, where V_zz is the largest principal value in size of the electric field gradient at the nucleus, with the atoms at rest and no spin. η is that tensor's asymmetry, from 0 to 1, and near 1 the sign of C_Q means little. Q is 2.85783 for ²H, −25.58 for ¹⁷O, 772 for ¹¹⁵In, 107 for ⁷¹Ga and 122 for ⁶⁷Zn, in mb (Pyykkö, Mol. Phys. 116, 1328, 2018), the last good to 8%. The cores are frozen, so their polarisation is left out. The atoms described are any H, any hydroxyl's O, the nearest metal to any H on metal and, where electrons are trapped, the nearby metal or pair of metals whose spheres gain most s electrons in r²SCAN. Beside an H, those must also match the metals that hold the electrons in our DFT code. If that leaves no O or no metal, the most changed one is added, which is that within 4 Å whose 1s level the defect moves most, up or down. In, Ga and Zn count as bonded to O within 2.65, 2.35 and 2.5 Å, and to H within 2.45, 2.2 and 2.25, and H to O within 1.3.", "film's_making": "The film is modelled by 6 cubic, periodic and stoichiometric cells of 150 atoms, with no surface and no hydrogen of their own. A learned potential cooled each from a melt, at 30 K/ps from 1,900 to 700 K, at no pressure. Most compositions were cooled more slowly, but those like this one then tend to crystallise. 2 more of this film's cells were dropped for beginning to crystallise. r²SCAN relaxed the cells to zero pressure, though a cube keeps a shear stress of about 1 GPa, and aged them: it put a vacancy (neutral, and +2) or a proton at each O, or a hydride beside each metal atom, relaxed, undid that and relaxed again, and kept any form that was over 0.04 eV lower with no O–O or metal–metal bond. A wider search can still find lower ones. A sputtered or ALD film isn't made so, and its structure may differ.", "known_errors": "Against PySCF's r²SCAN with all electrons in 11 small molecules, the gradients at In, Ga and Zn were on average 10 to 12% too small with the usual potentials, and 2 to 4% with semicore ones, which free the next s and p shells. With either they were about 4% too small at O, and 3% too large at H. In four cells of amorphous InGaZnO₄, semicore potentials raised In's by 10%, Ga's by 9% and Zn's by 4%. No value here is corrected for that. In five defects' cells with the usual potentials, a cutoff of 600 eV or four k-points moved an element's in r²SCAN by under 1% on average. No larger cell was tried, and no second code has repeated a film.", "lab_check": "Against seven measured couplings of Zn, Ga and O in crystalline oxides and hydroxides, r²SCAN's median miss was 20%, which misses our bar of 15%, LAK's 20% and HSE06's 18%. r²SCAN's were 20 to 26% too small at three Ga, 43% at the one Zn, and up to 17% too large at three O. With semicore potentials, which we tried afterwards, its median miss was 18%. We found none at In or H, or in a film.", "series": "Quadrupole couplings: oxygen vacancies in amorphous In–Zn oxide (In:Zn = 1:5)", "cell": {"name": "cell 2, site 94", "atoms_with_no_defect": "In12 Zn60 O78", "side_Å": 12.24, "film's_density_g/cm³": 5.92}, "charge": "0", "metals_about_the_vacant_site_in_the_perfect_film": "Zn4", "atoms_within_4_Å_of_the_defect_or_described_below,_by_their_numbers_in_this_cell,_xyz_in_Å": "the vacant site: 0.00 0.00 0.00; Zn 71: 1.05 -0.05 -1.09; Zn 39: -0.87 -1.63 -0.04; Zn 56: 0.86 -0.69 1.61; Zn 25: -1.22 2.02 -0.35; O 124: -0.88 -1.54 1.97; O 134: 2.15 1.69 -0.81; O 118: -0.02 2.61 1.18; O 99: -2.66 1.11 0.81; O 84: 0.48 -0.43 -3.01; O 77: 2.14 -1.74 -1.50; Zn 30: -2.28 -0.22 2.22; O 137: 0.19 -3.23 -0.44; O 101: -2.71 -1.77 -0.56; O 108: 1.59 0.80 2.81; In 8: 2.10 2.29 1.26; O 126: -1.30 2.11 -2.29; Zn 61: -0.25 1.77 2.96; O 85: 2.42 -1.84 1.73; Zn 47: 2.26 -2.91 0.01; In 0: 0.55 -2.75 -2.55; Zn 36: -3.89 -0.04 -0.40", "about_this_form": ["In r²SCAN this form's highest filled level lies 0.3 to 0.7 eV under the conduction edge. "], "nuclei": [{"nucleus": "¹⁷O of atom 124", "is": "the most changed O within 4 Å", "neighbours_(and_how_many_O_each_metal_has)": "Zn at 1.94 Å (4 O), Zn at 1.95 Å (4 O), Zn at 1.97 Å (3 O), Zn at 2.01 Å (3 O)", "from_the_defect_Å": 2.65, "in_the_perfect_film": "Zn at 1.92 Å (4 O), Zn at 1.94 Å (4 O), Zn at 1.96 Å (4 O), Zn at 2.02 Å (4 O)", "moved_from_there_Å": 0.11, "in_the_perfect_film_in_r²SCAN": {"C_Q_MHz": 1.69, "η": 0.37}, "C_Q_MHz": {"r²SCAN": 2.2, "LAK": 2.06, "HSE06": 2.21}, "η": {"r²SCAN": 0.83, "LAK": 0.77, "HSE06": 0.76}}, {"nucleus": "⁶⁷Zn of atom 71", "is": "a metal with a share of the trapped electrons", "neighbours": "O at 2.04, 2.05 and 2.08 Å; nearest metal Zn at 2.70 Å", "from_the_defect_Å": 1.51, "in_the_perfect_film": "O at 1.93, 1.97, 1.99 and 2.01 Å; nearest metal Zn at 2.93 Å", "moved_from_there_Å": 0.43, "s_electrons_gained_in_r²SCAN": 0.06, "in_the_perfect_film_in_r²SCAN": {"C_Q_MHz": -14.8, "η": 0.93}, "C_Q_MHz": {"r²SCAN": -11.2, "LAK": -11.5, "HSE06": -12.0}, "η": {"r²SCAN": 0.85, "LAK": 0.93, "HSE06": 0.87}}], "other_atoms_within_4_Å": {"columns": "the atom (and its neighbours), its distance from the defect in Å, C_Q in MHz in the perfect film in r²SCAN, the same here in r²SCAN, LAK and HSE06, and η here in r²SCAN", "rows": ["Zn 39 (3 O, was 4 O) 1.85 19.5 18.3 17.9 17.8 0.75", "Zn 56 (3 O, was 4 O) 1.95 -17.2 -17.2 -17.1 -17.6 0.94", "Zn 25 (4 O, was 5 O) 2.39 -11.0 -18.6 -18.9 -19.2 0.31", "O 134 (InZn3) 2.85 2.52 2.50 2.40 2.57 0.18", "O 118 (InZn3) 2.86 1.82 -1.57 -1.45 -1.65 0.58", "O 99 (Zn4) 3.00 2.15 2.18 2.11 2.23 0.86", "O 84 (In2Zn2) 3.08 -2.07 -2.75 -2.54 -2.89 0.91", "O 77 (InZn3) 3.14 -1.64 0.99 0.98 1.07 0.73", "Zn 30 (4 O) 3.19 15.1 14.5 15.0 15.0 0.33", "O 137 (InZn3) 3.27 1.80 -1.91 -1.85 -1.97 0.78", "O 101 (InZn3) 3.29 2.45 -2.86 -2.75 -3.01 0.84", "O 108 (InZn3) 3.32 -2.09 -2.23 -2.14 -2.26 0.41", "In 8 (5 O) 3.35 127 125 125 132 0.46", "O 126 (InZn3) 3.38 -1.98 -2.30 -2.17 -2.29 0.48", "Zn 61 (4 O) 3.46 19.2 -17.9 -18.3 -18.9 0.89", "O 85 (Zn4) 3.49 2.86 3.19 3.00 3.26 0.81", "Zn 47 (5 O) 3.68 -20.5 -22.8 -23.3 -23.7 0.70", "In 0 (6 O) 3.80 -181 -182 -181 -193 0.82", "Zn 36 (5 O) 3.91 14.5 14.9 15.3 15.0 0.81"]}, "run_times": ["r²SCAN ground state, with core levels and field gradients, in VASP, 2 runs (149 to 150 atoms): 463 to 552 s each on 16 vCPUs (AMD EPYC, Intel Xeon).", "LAK ground state, with core levels and field gradients, in VASP (149 atoms): 441 s on 16 vCPUs (Intel Xeon).", "HSE06 ground state, with core levels and field gradients, in VASP (149 atoms): 1,803 s on 16 vCPUs (AMD EPYC)."]}